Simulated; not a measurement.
{"film": "amorphous Ga–Zn oxide (Ga:Zn = 1:1)", "defect": "an oxygen vacancy", "method": "Plane-wave PAW DFT in our DFT code, at the one k-point (¼, ¼, ¼) and at the film's own fixed lattice. r²SCAN found the structures, with the middle of a smooth cutoff at 330 eV in the searches and then at 540 eV. HSE06, DD-PBE0 and HISS are single points at those structures, at 510 eV. DD-PBE0 has 1/ε∞ = 0.306 of exact exchange, by the film's calculated ε∞, and HISS is a double range-separated hybrid. An even number of electrons was relaxed without spin, and then tested for a lower magnetic state in r²SCAN, but in the hybrids only at saddles with a narrow gap. \"HSE06, relaxed\" is no single point, but has each structure converged again in HSE06. At each charge DFT relaxed starting structures about the site, and for a full shell that stayed there a learned potential proposed more. The lowest form at the site was taken, which needn't be the lowest in the cell. Where hops were searched, it then settled, step by step, into any lower minimum that it reaches with its electrons kept, either over less than 0.2 eV or, if that minimum is no hop away, by a way no higher than its lowest hop. Values are for the settled form unless they say otherwise. A vacancy lies at that O site of the perfect film which is left over when all O are matched to those by the least movement, so it can move while trapped electrons stay on some of the same metals. An ionised one often settles at another site, and its main level then includes that move. Annealing, which wasn't done, would let an ionised one find lower sites and the glass close up further about it, and so raise its levels. A formation energy has the Fermi level at the conduction edge, counts O from ½O₂ and H from ½H₂ at rest, and has Kumagai and Oba's correction for a charge's images. A level (q/q′) is the Fermi level at which those charges tie. Levels are counted from the same method's conduction edge in the perfect cell, with its atoms at rest, so a negative one is in the gap and a positive one in the band. A hop moves an O or H by over 1.5 Å to another site, or changes what an H is bonded to. It keeps any trapped electrons at every minimum and saddle on its way, and in r²SCAN has a barrier back of at least 0.15 eV. Its barrier is r²SCAN's highest saddle over the start, with no zero-point energy or correction for images. Where it has several, those within 0.1 eV of that one were tested too, and some lower ones, as where its prefactor is large. Its rate adds the waiting time over any of them that lengthens the wait by a quarter or more in some method. An untested one may still be the slowest. A rate is along that one way, and counts no time in any minimum but the start. A hop's end may fall further. A single hop may be undone, so these aren't the activation energies of diffusion. Rates are from harmonic transition-state theory with quantum modes and no thermal expansion, times Skodje and Truhlar's tunnelling factor for a parabolic barrier. A prefactor is one saddle's rate divided by exp(−barrier/kT), so it includes the zero-point energy, which the barrier leaves out. Every method's rate has r²SCAN's prefactor, in which any other mode within 15 cm⁻¹ of zero counts as 15. A site that has no such form, as one that traps nothing, has no value. A hop is a site's lowest of its sort in r²SCAN, even where the defect would sooner ionise. A site has no value where none of that sort was converged, and may have none where its search suggests a lower one, so those that have one needn't be typical. Nor has it one in a method in which the hop is shallow, with a filled level at its start or a counted saddle over the conduction edge or within 0.3 eV of it. Two sites of a cell that give the same values, as where they lead to one form, count once. Each quantity is over the sites that have it in all the methods shown, and a method that lacks over a fifth of its sites isn't shown. Sites are grouped by the metals about the vacant site, the hydroxyl's O or the hydride, and for a level about the O that was taken out.", "film's_making": "The film is modelled by 8 cubic, periodic and stoichiometric cells of 162 atoms, with no surface and no hydrogen of their own. A learned potential cooled each from a melt, at 10 K/ps from 1,900 to 700 K, at no pressure. r²SCAN relaxed the cells to zero pressure, though a cube keeps a shear stress of about 1 GPa, and aged them: it put a vacancy (neutral, and +2) or a proton at each O, or a hydride beside each metal atom, relaxed, undid that and relaxed again, and kept any form that was over 0.04 eV lower with no O–O or metal–metal bond. A wider search can still find lower ones. A sputtered or ALD film isn't made so, and its structure may differ.", "known_errors": {"levels": "At 34 sites r²SCAN's search was repeated with twice the effort and another seed. Of their 60 forms, 49 kept their energy within 0.05 eV. Seven came out lower, by up to 0.4 eV (about 30% of r²SCAN's gap), and four higher, by up to 0.75. Forms in five compositions were relaxed again in cells eight times as large, in r²SCAN at the lower cutoff and with no new search. Some bare vacancies then gave their electrons to the band, and fell by 0.4 to 1.5 eV (30% of r²SCAN's gap or more), so the small cell can hold forms that a film wouldn't. They were all three neutral ones whose filled level lay within 0.3 eV of the conduction edge, three of 13 from there to 0.7, and seven of nine at +1 within 0.6, but none of 13 deeper forms. With electrons kept at the defect, 39 levels moved by 0.05 eV (root mean square; 4% of that gap), and 81 formation energies by 0.06, but 20 others, in which more than five atoms move over 0.5 Å, by 0.18 (15%). At the same structures, 16 r²SCAN levels differed in VASP by 0.04 eV, and 40 formation energies by 0.07 (root mean squares; 3 and 5% of the gap). From each method's conduction edge, 29 levels lay on average 0.57 eV higher in r²SCAN than in the RPA with G₀W₀'s edge, and 0.40 higher in HSE06 (19 and 14% of G₀W₀'s gap). DD-PBE0's and HISS's differed from the RPA's by 2 and 5% of it (root mean squares), though their gaps are 17% wider. Where the ionised vacancy barely stays at its site, how far it settles depends on the search. ", "hops": "At 34 sites r²SCAN's search was repeated with twice the effort and another seed. Of their 50 lowest barriers, 37 stayed within 0.05 eV. The rest moved by a median of 24%, and three several-fold, mostly as the defect began in another form. At the full cutoff and with opposite finite differences, 12 hops' r²SCAN prefactors moved by 0.08 of a decade (root mean square; 20%), but the harmonic approximation itself wasn't tested. Converged again in cells eight times as large, in r²SCAN at the lower cutoff, 61 barriers moved by 0.10 eV (root mean square; 12% of their mean), and most where the defect rearranges the film widely. Nine more had saddles whose filled level lay over r²SCAN's conduction edge or within 0.3 eV of it, and at least four of those ionised. Even with their electrons kept at the defect, the nine fell by 25% on average (17% in HSE06 at those structures), and two by over 75%. At the same structures, 31 r²SCAN barriers differed in VASP by 0.05 eV (root mean square; 6%). Against the RPA at the same structures, 36 barriers of defects with H were on average 12% lower in r²SCAN, and 7 to 8% in HSE06 and DD-PBE0, while HISS's scattered by 12%. For 24 of bare vacancies, the root mean square difference was 5% in HSE06 and DD-PBE0, 10% in r²SCAN and 14% in HISS. "}, "lab_check": {"levels": "We found no measured thermodynamic level or formation energy of this defect in an amorphous film, so those and their trends with composition are unchecked. In crystalline ZnO, each method makes the vacancy deep, with no stable +1 charge, as is observed. Its filled level's depth there was 32% (1.0 eV) less than its absorption peak's energy in HSE06, which misses our bar of 0.8 eV, and 9 to 11% less in DD-PBE0 and HISS. With no bar set, 53 neutral vacancies' filled levels in amorphous InGaZnO₄ were compared with the mean optical depths of states in two sorts of transistor, which were put down to vacancies only by comparison with DFT. On average HSE06's were 17 and 31% too shallow, DD-PBE0's 36 and 13% too deep, and HISS's within 15%. HSE06's gap of amorphous InGaZnO₄ is 21% under measured ones, and DD-PBE0's and HISS's are 8 to 9% over.", "hops": "We found no measured barrier or rate that is known to be this defect's, so these values are unchecked. Models of films' anneals and transistors' drift that were built on like calculations have missed their tests against measurements."}, "density_g/cm³": 5.17, "sites": "32 in 8 cells, each chosen at random, apart from its cell's others", "of_which_are_in_a_lower_form_of_their_cell,_to_which_the_defect_led,_and_needn't_be_typical": 3, "mean_gap_eV": {"r²SCAN": 1.73, "HSE06": 2.96, "DD-PBE0": 4.23, "HSE06, relaxed": 2.99}, "sites_that_trap_no_further_electrons_in_r²SCAN,_which_alone_searched_them": 0, "other_sites_by_their_stable_charge_at_the_conduction_edge,_before_any_hop": {"r²SCAN": {"0": 17, "+2": 15}, "HSE06": {"0": 24, "+2": 8}, "DD-PBE0": {"0": 30, "+2": 2}, "HSE06, relaxed": {"0": 25, "+2": 7}}, "sites_whose_lowest_way_out_found_in_r²SCAN_is_to_ionise,_by_charge": {"0": 25}, "the level (+2/0) from the conduction edge, in eV": {"sites": 32, "mean": {"r²SCAN": -0.06, "HSE06": -0.32, "DD-PBE0": -0.83, "HSE06, relaxed": -0.34}, "standard_deviation": {"r²SCAN": 0.46, "HSE06": 0.48, "DD-PBE0": 0.49, "HSE06, relaxed": 0.48}, "least": {"r²SCAN": -0.83, "HSE06": -1.14, "DD-PBE0": -1.66, "HSE06, relaxed": -1.15}, "most": {"r²SCAN": 0.88, "HSE06": 0.67, "DD-PBE0": 0.2, "HSE06, relaxed": 0.66}, "HSE06's_mean_by_the_metals": {"Ga2Zn": "-0.33 at 13 sites", "Ga2Zn2": "-0.58 at 3 sites", "Ga3": "-0.19 at 3 sites", "GaZn2": "-0.14 at 6 sites", "GaZn3": "-0.38 at 6 sites"}}, "the level (+2/0) from the conduction edge once each charge has made the most downhill of its lowest few hops, if any, in eV": {"sites": 32, "mean": {"r²SCAN": 0.11, "HSE06": -0.14, "DD-PBE0": -0.64, "HSE06, relaxed": -0.16}, "standard_deviation": {"r²SCAN": 0.37, "HSE06": 0.38, "DD-PBE0": 0.39, "HSE06, relaxed": 0.38}, "least": {"r²SCAN": -0.7, "HSE06": -0.96, "DD-PBE0": -1.45, "HSE06, relaxed": -0.96}, "most": {"r²SCAN": 0.88, "HSE06": 0.67, "DD-PBE0": 0.2, "HSE06, relaxed": 0.66}, "HSE06's_mean_by_the_metals": {"Ga2Zn": "-0.21 at 13 sites", "Ga2Zn2": "-0.06 at 3 sites", "Ga3": "-0.07 at 3 sites", "GaZn2": "-0.13 at 6 sites", "GaZn3": "-0.06 at 6 sites"}}, "the level (+2/0) from the conduction edge with both charges at the chosen site, before any settling elsewhere, in eV": {"sites": 31, "mean": {"r²SCAN": -0.38, "HSE06": -0.65, "DD-PBE0": -1.16, "HSE06, relaxed": -0.66}, "standard_deviation": {"r²SCAN": 0.38, "HSE06": 0.39, "DD-PBE0": 0.4, "HSE06, relaxed": 0.39}, "least": {"r²SCAN": -1.06, "HSE06": -1.34, "DD-PBE0": -1.84, "HSE06, relaxed": -1.35}, "most": {"r²SCAN": 0.88, "HSE06": 0.67, "DD-PBE0": 0.2, "HSE06, relaxed": 0.66}, "HSE06's_mean_by_the_metals": {"Ga2Zn": "-0.65 at 13 sites", "Ga2Zn2": "-0.58 at 3 sites", "Ga3": "-0.62 at 3 sites", "GaZn2": "-0.75 at 6 sites", "GaZn3": "-0.59 at 5 sites"}}, "the formation energy at charge +2, in eV": {"sites": 32, "mean": {"r²SCAN": 4.03, "HSE06": 4.42, "DD-PBE0": 5.54, "HSE06, relaxed": 4.45}, "standard_deviation": {"r²SCAN": 0.94, "HSE06": 0.98, "DD-PBE0": 1.0, "HSE06, relaxed": 0.98}, "least": {"r²SCAN": 2.52, "HSE06": 2.78, "DD-PBE0": 3.86, "HSE06, relaxed": 2.8}, "most": {"r²SCAN": 5.89, "HSE06": 6.37, "DD-PBE0": 7.55, "HSE06, relaxed": 6.39}, "HSE06's_mean_by_the_metals": {"Ga2Zn": "4.38 at 14 sites", "Ga2Zn2": "4.48 at 5 sites", "GaZn2": "4.52 at 3 sites", "GaZn3": "4.47 at 6 sites"}}, "the formation energy at charge 0, in eV": {"sites": 32, "mean": {"r²SCAN": 3.92, "HSE06": 3.77, "DD-PBE0": 3.89, "HSE06, relaxed": 3.77}, "standard_deviation": {"r²SCAN": 0.35, "HSE06": 0.35, "DD-PBE0": 0.36, "HSE06, relaxed": 0.35}, "least": {"r²SCAN": 3.12, "HSE06": 3.0, "DD-PBE0": 3.15, "HSE06, relaxed": 3.0}, "most": {"r²SCAN": 4.47, "HSE06": 4.34, "DD-PBE0": 4.48, "HSE06, relaxed": 4.34}, "HSE06's_mean_by_the_metals": {"Ga2Zn": "3.74 at 13 sites", "Ga2Zn2": "4.00 at 3 sites", "Ga3": "4.04 at 3 sites", "GaZn2": "3.44 at 6 sites", "GaZn3": "3.93 at 6 sites"}}, "the trapped electrons' Kohn–Sham level, where it's the highest filled one, at charge 0, from the conduction edge, in eV": {"sites": 26, "mean": {"r²SCAN": -1.39, "HSE06": -2.17, "DD-PBE0": -3.29, "HSE06, relaxed": -2.15}, "standard_deviation": {"r²SCAN": 0.28, "HSE06": 0.34, "DD-PBE0": 0.37, "HSE06, relaxed": 0.33}, "least": {"r²SCAN": -1.79, "HSE06": -2.66, "DD-PBE0": -3.81, "HSE06, relaxed": -2.65}, "most": {"r²SCAN": -0.65, "HSE06": -1.23, "DD-PBE0": -2.27, "HSE06, relaxed": -1.29}, "HSE06's_mean_by_the_metals": {"Ga2Zn": "-2.16 at 9 sites", "Ga2Zn2": "-2.36 at 3 sites", "Ga3": "-2.32 at 3 sites", "GaZn2": "-2.22 at 4 sites", "GaZn3": "-1.96 at 6 sites"}, "note": "It leaves out any site whose level is buried in the valence band in one of these methods, and so may be too shallow."}, "log10 of the rate per second of the lowest hop found at charge +2 (the vacancy moves), at 100 °C": {"sites": 32, "mean": {"r²SCAN": 2.5, "HSE06": 2.3, "DD-PBE0": 2.0, "HSE06, relaxed": 2.3}, "standard_deviation": {"r²SCAN": 5.3, "HSE06": 5.4, "DD-PBE0": 5.7, "HSE06, relaxed": 5.4}}, "log10 of the rate per second of the lowest hop found at charge +2 (the vacancy moves), at 250 °C": {"sites": 32, "mean": {"r²SCAN": 5.5, "HSE06": 5.3, "DD-PBE0": 5.1, "HSE06, relaxed": 5.3}, "standard_deviation": {"r²SCAN": 3.6, "HSE06": 3.8, "DD-PBE0": 4.0, "HSE06, relaxed": 3.8}, "note": "At 1 of the 32 sites the hop is too fast for the theory in some method, and the mean takes its formula's rate all the same, up to kT/h."}, "log10 of the rate per second of the lowest hop found at charge +2 (the vacancy moves), at 400 °C": {"sites": 32, "mean": {"r²SCAN": 7.1, "HSE06": 7.0, "DD-PBE0": 6.8, "HSE06, relaxed": 7.0}, "standard_deviation": {"r²SCAN": 2.8, "HSE06": 2.9, "DD-PBE0": 3.0, "HSE06, relaxed": 2.9}, "note": "At 1 of the 32 sites the hop is too fast for the theory in some method, and the mean takes its formula's rate all the same, up to kT/h."}, "log10 of the rate per second of the lowest hop found at charge 0 (the vacancy moves), at 100 °C": {"sites": 24, "mean": {"DD-PBE0": -12.3, "HSE06, relaxed": -10.8}, "standard_deviation": {"DD-PBE0": 7.0, "HSE06, relaxed": 6.2}}, "log10 of the rate per second of the lowest hop found at charge 0 (the vacancy moves), at 250 °C": {"sites": 24, "mean": {"DD-PBE0": -4.9, "HSE06, relaxed": -3.8}, "standard_deviation": {"DD-PBE0": 4.9, "HSE06, relaxed": 4.3}}, "log10 of the rate per second of the lowest hop found at charge 0 (the vacancy moves), at 400 °C": {"sites": 24, "mean": {"DD-PBE0": -0.7, "HSE06, relaxed": 0.1}, "standard_deviation": {"DD-PBE0": 3.7, "HSE06, relaxed": 3.3}}}